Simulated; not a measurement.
{"formula": "CdSiP2", "space_group": "I-42d", "property": "relaxed structure and formation energy", "method": {"name": "r²SCAN", "program": "dft", "known_error": "On compounds other than oxides and halides in our tests, it missed measured formation enthalpies by 0.06 eV per atom and volumes by 1.6% on average. Its competing phases and elements may have used one too. Put on one zero, their energies agreed within 0.13 meV per atom in nine of ten, but about one magnetic run in fifty ended in another state."}, "notes": ["A learned potential took the relaxation's first steps, and DFT finished it. No distortion of lower symmetry was looked for, except any that an order of spins or orbitals brings, so the crystal may be unstable against one.", "The hull is built from a list of measured and predicted phases of these elements, in the same method. Most of those were relaxed by a learned potential and then loosely by DFT, which in a few left the potential's cell as it was.", "The formation energy is relative to hcp Cd, diamond Si and black P (measured enthalpies usually start from red P or else from white P, which lies higher).", "Our list of phases has no other structure of this formula, so none was compared.", "The relaxed crystal is itself among the listed phases, one from the Materials Project.", "The gap in r²SCAN is typically 20 to 30% too narrow, by our tests."], "values": {"formation_energy_eV_per_atom": -0.29, "energy_above_hull_meV_per_atom": 0, "cohesive_energy_eV_per_atom": 3.42, "band_gap_eV": 1.61, "gap_is_direct": true, "least_direct_gap_eV": 1.61, "density_g_per_cm3": 3.96, "volume_Å3_per_atom": 21.24, "magnetic_order": "none", "dimensions_of_bonding": 3, "is_polar": false, "nearest_neighbours_Å": {"Si–P": 2.26, "Cd–P": 2.57}, "neighbours": {"Cd": "4 P at 2.57 Å [CdP₄ tetrahedron, angles 105 to 119°]", "Si": "4 P at 2.26 Å [SiP₄ tetrahedron]", "P": "2 Si at 2.26 Å (118° apart) and 2 Cd at 2.57 Å"}, "shortest_distances_of_other_pairs_Å": {"Cd–Cd": 3.87, "Cd–Si": 3.87, "Si–Si": 3.87}, "lowest_mixture_of_other_formulas": [{"formula": "SiP", "space_group": "Cmc2_1", "share_of_atoms": 0.5, "formation_energy_eV_per_atom": -0.182, "structure_is_from": "the Materials Project"}, {"formula": "Cd3P2", "space_group": "P4_2/nmc", "share_of_atoms": 0.312, "formation_energy_eV_per_atom": -0.15, "structure_is_from": "the Materials Project"}, {"formula": "CdP2", "space_group": "P4_12_12", "share_of_atoms": 0.188, "formation_energy_eV_per_atom": -0.203, "structure_is_from": "the Materials Project"}], "energy_above_that_mixture_meV_per_atom": -114}, "measured": ["Measured: band gap 2.2 eV (chalcopyrite, 0 K).", "Measured: band gap 2.2 eV.", "Measured: density 4 g/cm³ (chalcopyrite).", "Measured: formation enthalpy -0.2819 eV/atom.", "Measured: formation enthalpy -108.8 kJ/mol.", "Measured: smallest direct gap 2.71 eV (300 K, reflectance spectra).", "Measured: smallest direct gap 2.75 eV (chalcopyrite, 300 K, A, B, C transitions unresolved, electroreflectance)."], "structure": {"cell": {"a": 5.694, "c": 10.482}, "sites": [["Cd", "4a", 0, 0, 0], ["Si", "4b", 0, 0, 0.5], ["P", "8d", 0.2962, 0.25, 0.125]], "relaxed_in": "r²SCAN", "before_relaxation": {"source": "a calculated one from the Open Quantum Materials Database", "space_group": "I-42d", "cell": {"a": 5.714, "c": 10.494}, "sites": [["Cd", "4a", 0, 0, 0], ["Si", "4b", 0, 0, 0.5], ["P", "8d", 0.296, 0.25, 0.125]]}}, "notes_on_the_results": {"notes": ["Through its 4 P, Cd shares corners with 4 Cd (Cd–P–Cd 98°) and 8 Si. Through its 4 P, Si shares corners with 8 Cd and 4 Si (Si–P–Si 118°).", "No moments survive from a start with parallel spins.", "The band gap is direct, at Γ."]}, "run_times": {"relaxation_and_ground_state": ["r²SCAN single point, 2 runs (8 atoms): 7 s (75 k-points, spin-polarised) and 7 s (245 k-points) on 4 vCPUs (Intel Xeon).", "r²SCAN relaxation (8 atoms, 75 k-points, 4 steps): 6 s on 4 vCPUs (Intel Xeon).", "r²SCAN single point with band energies, 2 runs (8 atoms, 75 k-points): 6 s (bands at 11 k-points) and 8 s (bands at 38 k-points) on 4 vCPUs (Intel Xeon).", "Together these used 2.3 vCPU-minutes."]}}